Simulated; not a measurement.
{"formula": "RbCl", "space_group": "Fm-3m", "property": "the elastic constants, and the bulk, shear and Young's moduli", "method": {"name": "small strains, starting from the crystal as relaxed in r²SCAN", "program": "our DFT code", "run_in": "r²SCAN", "as_run": ["Our DFT code strained the relaxed crystal, in r²SCAN."], "in_general": "The cell is strained slightly along each independent direction, its atoms are relaxed, and the elastic constants are read from the stresses, in the ground state's own method and magnetic order. The moduli are Hill's means for a dense polycrystal at 0 K. They say how a perfect crystal gives at first, and nothing of when it yields or breaks. Our DFT code, VASP or ABINIT gives the forces and stresses, and our own scripts fit the constants to them. Outside our DFT code they also relax the atoms, and they correct VASP's stress for its cutoff."}, "notes": ["Our DFT code strained the relaxed crystal, in r²SCAN."], "caution": "Some of these results are doubtful; see the notes after them.", "values": {"bulk_modulus_in_GPa": 17, "shear_modulus_in_GPa": 8, "Young's_modulus_in_GPa": 21}, "structure": {"cell": {"a": 6.615}, "sites": [["Rb", "4a", 0, 0, 0], ["Cl", "4b", 0.5, 0.5, 0.5]], "relaxed_in": "r²SCAN", "starting_structure": "a measured one from the Crystallography Open Database"}, "notes_on_the_results": {"notes": ["Elastic constants in GPa (atoms relaxed under strains of about 1%): C₁₁ = 40.3, C₁₂ = 5.0, C₄₄ = 4.8.", "A polycrystal, by Hill's mean: bulk modulus 16.7 GPa, shear modulus 8.3 GPa, Young's modulus 21.4 GPa, Poisson's ratio 0.29. The crystal is so anisotropic that the mean is only a rough guide, since Reuss's and Voigt's bounds put the shear modulus between 6.7 and 9.9 GPa."]}, "run_times": {"this_calculation": ["Our DFT code, r²SCAN relaxation in a fixed cell for the elastic constants, 2 runs (2 atoms, 6×6×6 k-mesh, 1 step): 3 s each on 4 vCPUs (Intel Xeon)."]}}